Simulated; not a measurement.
{"formula": "TiMn6Ge6", "space_group": "P6/mmm", "property": "electric field gradients and quadrupole couplings", "method": {"name": "r²SCAN", "program": "dft", "known_error": "In our tests on 74 crystals, none a known magnet or with a U, 83 quadrupole couplings lay typically 10% from the measured ones, but small ones can be far off, and in four salts with nearly degenerate d orbitals Fe's Mössbauer splittings were mostly 1.6 to 3 times too large."}, "notes": ["The gradients are for atoms at rest. Vzz is the tensor's principal value of largest size. A coupling is the size of eQVzz/h, for the isotope's tabulated quadrupole moment Q (Stone, IAEA, INDC(NDS)-0833, 2021). A site's number counts its element's sites in the structure's order.", "The gradients are those of the magnetic state, whose order, uneven filling of the orbitals or slight distortion can give a site a gradient or an asymmetry that the structure's symmetry forbids. Where it makes a site's atoms differ, the largest is given. An NQR line leaves out the hyperfine field of that order, which would split it.", "The remaining notes are on the crystal's structure and ground state.", "r²SCAN can give a metal moments that are too large, or that the real one lacks, and can choose the wrong order."], "caution": "Some of these results are doubtful; see the notes after them.", "values": {"sites": {"Ti": {"Vzz_1e21_V_per_m2": -4.26, "asymmetry": 0.0, "isotope": "49Ti", "quadrupole_coupling_size_MHz": 25.4, "highest_NQR_line_MHz": 5.45}, "Mn": {"Vzz_1e21_V_per_m2": -5.19, "asymmetry": 0.39, "Vzz_axis": "at right angles to c", "isotope": "55Mn", "quadrupole_coupling_size_MHz": 41.4, "highest_NQR_line_MHz": 12.1}, "Ge1": {"Vzz_1e21_V_per_m2": -13.5, "asymmetry": 0.0, "isotope": "73Ge", "quadrupole_coupling_size_MHz": 63.9, "highest_NQR_line_MHz": 10.7}, "Ge2": {"Vzz_1e21_V_per_m2": -17.5, "asymmetry": 0.0, "isotope": "73Ge", "quadrupole_coupling_size_MHz": 82.7, "highest_NQR_line_MHz": 13.8}, "Ge3": {"Vzz_1e21_V_per_m2": 0.69, "asymmetry": 0.0, "isotope": "73Ge", "quadrupole_coupling_size_MHz": 3.26, "highest_NQR_line_MHz": 0.544}}}, "structure": {"cell": {"a": 5.073, "c": 8.111}, "sites": [["Ti", "1a", 0, 0, 0], ["Mn", "6i", 0.5, 0, 0.2497], ["Ge", "2c", "1/3", "2/3", 0], ["Ge", "2d", "1/3", "2/3", 0.5], ["Ge", "2e", 0, 0, 0.3291]], "relaxed_in": "r²SCAN", "starting_structure": "a calculated one, made by putting other elements into a structure from the Materials Project or the Crystallography Open Database and relaxing it with the learned potential PET-OMat"}, "ground_state": {"method": "r²SCAN", "program": "dft", "energy_above_hull_meV_per_atom": 31, "magnetic_order": "ferrimagnetic"}, "notes_on_the_results": {"notes": ["By Löwdin's projections, Mn's d orbitals hold 5.91 electrons, and dxy + dx²−y² − (dxz + dyz)/2 − dz² is −0.10, with z along the axis of Vzz. These counts move charge from anions to cations, so they compare only between sites with like neighbours, and to about 0.03 electron. A positive imbalance makes Vzz more positive, but uneven p orbitals, which aren't counted, often outweigh it.", "At Ti, Ge1, Ge2 and Ge3, a coarser mesh of k-points may change the gradient by up to a quarter, or by 0.04 × 10²¹ V/m² where it is small."]}, "run_times": {"this_property": ["r²SCAN single point with electric field gradients, 2 runs (13 atoms, spin-polarised): 35 s (600 k-points) and 37 s (1,352 k-points) on 16 vCPUs (AMD EPYC).", "r²SCAN single point (13 atoms, 600 k-points, spin-polarised): 29 s on 16 vCPUs (AMD EPYC).", "Together these used 27 vCPU-minutes."]}}